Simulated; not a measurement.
{"formula": "CuGeON", "space_group": "Pmc2_1", "property": "lattice thermal conductivity", "of": {"temperature_K": 300}, "method": {"name": "the phonons' Boltzmann equation with three-phonon, four-phonon and isotope scattering, and wave-like tunnelling between branches, on forces from r²SCAN", "program": "The DFT code, phono3py 4.13 and FourPhonon 1.3, with our own scripts for the force constants", "known_error": "In our test of r²SCAN near 300 K on 44 crystals that are bonded in three dimensions, it lay typically 13% above single crystals' measured values and 50% above polycrystals', and one in ten was off by a factor of 2."}, "notes": ["The crystal is taken as perfectly ordered, and any mixing of its elements on one kind of site, as in a solid solution, would usually lower the conductivity, and greatly if their masses differ widely.", "The conductivity is a mean over directions, for the perfect lattice as it is at 0 K, whether or not that survives to this temperature.", "The force constants were fitted to the forces in 178 randomly displaced supercells, with Born charges found by perturbation theory with r²SCAN.", "The strongest bonds set the cubic forces' share, which says little of a loosely held atom.", "The carriers' medians are weighted by the heat that each mode carries, and that of the free path needn't be the product of the other two. These medians follow whichever modes still carry the heat, so more scattering can raise them.", "Branches are counted from the lowest at each wavevector.", "The phonons' mesh has 1,309 wavevectors, and a listed mode's share of the heat is that of all its equivalent wavevectors together. The modes nearest Γ also stand for the longer waves that the mesh misses, so their shares, and those of the lowest frequencies, depend on the mesh.", "Tunnelling between branches is in the conductivity, and is left out of the shares of the heat and of the medians.", "The grains' walls are taken to scatter every phonon. The values by axis within one grain have the bulk crystal's tunnelling.", "Wavevectors q are in the reciprocal axes of the conventional cell.", "The remaining notes are on the crystal's structure and ground state.", "r²SCAN puts Cu's and Ag's filled d levels too high, so such a compound's gap is typically 0.6 to 1.1 eV too narrow, and can close."], "values": {"conductivity_W_per_m_K": 25, "conductivity_by_axis_W_per_m_K": {"a": 28, "b": 22, "c": 24}, "isotopically_pure_conductivity_W_per_m_K": 26, "conductivity_in_100_nm_grains_W_per_m_K": 13, "conductivity_by_axis_within_one_100_nm_grain_W_per_m_K": {"a": 15, "b": 9.3, "c": 14}, "frequency_below_which_heat_is_carried_in_100_nm_grains_cm-1": {"50%": 98, "90%": 251}, "percent_of_heat_by_the_lowest_three_branches_in_100_nm_grains": 51, "lattice_thermal_diffusivity_mm2_per_s": 11, "isochoric_heat_capacity_MJ_per_m3_K": 2.29, "heat_carriers": {"median_free_path_nm": 81, "median_speed_km_per_s": 2.9, "median_lifetime_ps": 24, "percent_of_heat_capacity_that_carries_half_the_heat": 1.7}, "frequency_below_which_heat_is_carried_cm-1": {"50%": 68, "90%": 199}, "percent_of_heat_by_frequency_cm-1": {"0 to 50": 33, "50 to 100": 38, "100 to 150": 12, "150 to 200": 7, "200 to 250": 4, "250 to 300": 2, "over 300": 3}, "percent_of_heat_by_branch": {"1": 23, "2": 29, "3": 19, "4": 6, "5": 4, "6": 3, "7 to 24": 16}, "modes_that_carry_the_most_heat": [{"branch": 1, "at": "q = (0, 1/7, 0)", "equivalent_wavevectors": 2, "frequency_cm-1": 20, "speed_km_per_s": 2.8, "lifetime_ps": 740, "percent_of_heat": 3.0}, {"branch": 2, "at": "q = (1/17, 0, 0)", "equivalent_wavevectors": 2, "frequency_cm-1": 18, "speed_km_per_s": 2.8, "lifetime_ps": 820, "percent_of_heat": 2.9}, {"branch": 2, "at": "q = (1/17, 0, 1/11)", "equivalent_wavevectors": 4, "frequency_cm-1": 31, "speed_km_per_s": 3.8, "lifetime_ps": 200, "percent_of_heat": 2.1}, {"branch": 3, "at": "q = (1/17, 0, 1/11)", "equivalent_wavevectors": 4, "frequency_cm-1": 44, "speed_km_per_s": 5.6, "lifetime_ps": 84, "percent_of_heat": 2.0}, {"branch": 2, "at": "q = (0, 0, 1/11)", "equivalent_wavevectors": 2, "frequency_cm-1": 26, "speed_km_per_s": 4.3, "lifetime_ps": 240, "percent_of_heat": 1.8}, {"branch": 1, "at": "q = (0, 1/7, 1/11)", "equivalent_wavevectors": 4, "frequency_cm-1": 23, "speed_km_per_s": 2.5, "lifetime_ps": 320, "percent_of_heat": 1.6}, {"branch": 2, "at": "q = (0, 1/7, 0)", "equivalent_wavevectors": 2, "frequency_cm-1": 31, "speed_km_per_s": 4.2, "lifetime_ps": 180, "percent_of_heat": 1.6}, {"branch": 3, "at": "q = (1/17, 1/7, 0)", "equivalent_wavevectors": 4, "frequency_cm-1": 52, "speed_km_per_s": 5.2, "lifetime_ps": 72, "percent_of_heat": 1.6}], "heat_capacity_weighted_anharmonic_linewidth_percent_of_frequency": 0.9, "cubic_forces_at_classical_thermal_displacements_percent_of_harmonic": 16, "four_phonon_percent_of_heat_carrying_phonons_scattering": 12, "tunnelling_percent_of_conductivity": 1}, "structure": {"cell": {"a": 3.066, "b": 6.745, "c": 5.1}, "sites": [["Cu", "2a", 0, 0.0112, 0], ["Ge", "2b", 0.5, 0.3512, 0.3187], ["O", "2b", 0.5, 0.4207, 0.6531], ["N", "2a", 0, 0.2054, 0.2626]], "relaxed_in": "r²SCAN", "starting_structure": "a calculated one from the Open Quantum Materials Database"}, "ground_state": {"method": "r²SCAN", "program": "dft", "energy_above_hull_meV_per_atom": 102, "magnetic_order": "none"}, "notes_on_the_results": {"notes": ["The conductivity would be 17% higher without four-phonon scattering, and 1% lower in the relaxation-time approximation.", "Our own correction for the longest sound waves, which phono3py's mesh samples poorly, gives 11% of the conductivity.", "By the fitted force constants, the lowest optical mode at Γ is 92 cm⁻¹, with 74% of its kinetic energy on Cu and 21% on Ge; and the lowest mode of the waves that double the cell, at q = (0, 1/2, 1/2), is 58 cm⁻¹, moving the atoms mostly along a, with 44% of its kinetic energy on Ge, 36% on Cu and 11% on O.", "A separate calculation of its harmonic spectrum, by frozen waves, found no imaginary mode at its own wavevectors."]}, "run_times": {"this_property": ["Drawing of randomly displaced supercells: 1 s on 4 vCPUs (AMD EPYC).", "r²SCAN single point, 144 runs: from 8 s (24 atoms, 18 k-points) to 58 s (40 atoms, 12 k-points) on 4 vCPUs (AMD EPYC), summing to 66 min.", "r²SCAN single point, 38 runs: from 10 s (40 atoms, 18 k-points) to 22 s (40 atoms, 24 k-points) on 16 vCPUs (AMD EPYC), summing to 9.4 min.", "r²SCAN DFPT permittivity and Born charges with their ground state (8 atoms, 144 k-points, further k-points of its own for the field's response): 24 s on 16 vCPUs (AMD EPYC).", "phono3py and FourPhonon, phonon Boltzmann transport with three-phonon scattering and randomly sampled four-phonon processes, after a fit of force constants to given forces (8 atoms, 1,309 three-phonon q-points): 4.9 min on 16 vCPUs (AMD EPYC).", "Together these used 8.3 vCPU-hours."]}}